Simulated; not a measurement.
{"formula": "Li2BiSbSe4", "space_group": "P2/m", "property": "spin–orbit splittings at the band edges", "method": {"name": "r²SCAN with spin–orbit coupling", "program": "dft", "known_error": "In our tests on 11 semiconductors with no atom heavier than tellurium, r²SCAN's split-off energies were typically 5% under the measured ones (in Carrier and Wei, arXiv:cond-mat/0403409), while its gaps are usually too narrow, and its spin splittings have had only one test against measurement (Sakano et al., arXiv:1205.3005)."}, "notes": ["The bands, and so the gap, were made self-consistent with spin–orbit coupling, with no atom moved.", "The crystal has an inversion, which with time reversal keeps every level twofold, so no band's spins are split.", "Coordinates of k are in the reciprocal axes of the conventional cell.", "The remaining notes are on the crystal's structure and ground state.", "The ground state's two gaps alone don't show whether spin–orbit coupling has inverted the bands.", "Without spin–orbit coupling, the gap in r²SCAN of a compound of Pb, Bi or Po can be far wider than the real one, as it is in PbTe and Bi₂Te₃.", "With spin–orbit coupling a gap in r²SCAN is usually too narrow, unless the bands are inverted, so it needn't be nearer the real one than the gap without."], "caution": "Some of these results are doubtful; see the notes after them.", "values": {"r²SCAN_gap_without_the_coupling_eV": 1.08, "r²SCAN_gap_with_the_coupling_eV": 0.71, "valence_top_at": "near k = (0.5, 0.04, 0)", "conduction_bottom_at": "zone-boundary point k = (0.5, 0, 0)", "valence_spin_splitting_meV": 0, "valence_spin_splitting_coefficient_α_eV_Å": 0, "conduction_spin_splitting_meV": 0, "conduction_spin_splitting_coefficient_α_eV_Å": 0}, "structure": {"cell": {"a": 7.001, "b": 4.081, "c": 7.071, "beta": 109.67}, "sites": [["Li", "1a", 0, 0, 0], ["Li", "1f", 0, 0.5, 0.5], ["Bi", "1e", 0.5, 0.5, 0], ["Sb", "1g", 0.5, 0, 0.5], ["Se", "2m", 0.2383, 0, 0.7409], ["Se", "2n", 0.2413, 0.5, 0.2521]], "relaxed_in": "r²SCAN", "starting_structure": "a calculated one from the Alexandria database"}, "ground_state": {"method": "r²SCAN", "program": "dft", "energy_above_hull_meV_per_atom": 11, "magnetic_order": "none"}, "notes_on_the_results": {"notes": ["In so narrow a gap the coupling may have inverted the bands, which this calculation doesn't check.", "Without the coupling, neither edge is a threefold level that lies clear of the other bands, so no split-off energy is given."]}, "run_times": {"this_property": ["r²SCAN+SOC single point with band energies (8 atoms, 54 k-points, with a search for the band edges over many further k-points): 8 s on 16 vCPUs (AMD EPYC)."]}}